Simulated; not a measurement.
{"formula": "CuC12N4H8Br2", "space_group": "P-1", "property": "Bader charges", "method": {"name": "r²SCAN+rVV10, with Bader's analysis of the density", "program": "our DFT code", "known_error": "In our tests on over 100 crystals, our DFT code's and VASP's mean charges of an element differed by 0.01 e in the median, and by about 0.3 e at most, in perchlorates, where our DFT code's match a calculation with all the electrons."}, "notes": ["Sites are numbered by element in the order of the structure's list, and are given only where an element's atoms differ by 0.05 e or more.", "A Bader charge is not an oxidation state: in a salt it's usually smaller, and in an alloy it also counts how the atoms share the space.", "Our own script averages the atoms' charges, and gives any maximum of the density on a bond between two like atoms of a non-metal or metalloid to those atoms.", "The remaining notes are on the crystal's structure and ground state.", "Without a U, the gap in r²SCAN+rVV10 of a compound with moments on an open d shell can be several times too narrow.", "r²SCAN+rVV10 can choose the wrong magnetic order, or give one to a crystal that really has none."], "caution": "The crystal's structure or ground state is in some doubt; see the notes after the results.", "structure": {"cell": {"a": 7, "b": 7.041, "c": 7.91, "alpha": 116.08, "beta": 106.94, "gamma": 100.02}, "sites": [["Cu", "1a", 0, 0, 0], ["C", "2i", 0.2029, 0.1663, 0.4398], ["C", "2i", 0.3127, 0.2467, 0.7906], ["C", "2i", 0.3681, 0.2437, 0.6305], ["C", "2i", 0.3851, 0.7222, 0.5163], ["C", "2i", 0.4203, 0.696, 0.3453], ["C", "2i", 0.4428, 0.1883, 0.2962], ["N", "2i", 0.2403, 0.1353, 0.2755], ["N", "2i", 0.257, 0.2334, 0.9103], ["H", "2i", 0.0382, 0.1284, 0.4185], ["H", "2i", 0.2248, 0.6732, 0.5059], ["H", "2i", 0.2894, 0.6321, 0.1977], ["H", "2i", 0.4662, 0.1589, 0.1587], ["Br", "2i", 0.1325, 0.6925, 0.8579]], "relaxed_in": "r²SCAN+rVV10", "starting_structure": "a measured one from the Crystallography Open Database"}, "values": {"mean_charges_e": {"Cu": 1.01, "C": 0.36, "N": -1.3, "H": 0.13, "Br": -0.58}, "charges_of_unlike_sites_e": {"C1": 0.59, "C2": 0.95, "C3": 0.1, "C4": 0.0, "C5": 0.0, "C6": 0.51}, "mean_basin_volumes_Å3": {"Cu": 11.1, "C": 9.9, "N": 15.8, "H": 5.5, "Br": 37.2}}, "ground_state": {"method": "r²SCAN+rVV10", "program": "our DFT code", "energy_above_hull_meV_per_atom": 305, "magnetic_order": "ferromagnetic", "kind_of_order_is_decided_in_this_method": false}, "notes_on_the_results": {"notes": ["The remaining notes are on the crystal's structure and ground state.", "Its volume ends 5% smaller than in the measured structure from which it began. The calculation leaves out thermal and zero-point expansion.", "The magnetic order is undecided, since the lowest states are too close to rank with confidence."]}, "run_times": {"this_property": ["Our DFT code, r²SCAN+rVV10 single point with Bader charges (27 atoms, 160 k-points, spin-polarised): 52 s on 16 vCPUs (AMD EPYC)."]}}